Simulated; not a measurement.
{"formula": "Rb2PdBrCl3", "space_group": "Amm2", "property": "band gap", "method": {"name": "HSE06, without phonons or spin–orbit coupling, but for the values that name the coupling", "program": "dft", "known_error": "We have no test on such crystals, and in our tests on nine compounds of Pd, Pt or Ir without moments, none an oxide, fluoride or chloride, HSE06 missed the measured gap by 0.3 eV on average, either way."}, "notes": ["If this gap lies between the filled and the empty d levels of Pd, excitations within that shell can absorb light far below it.", "Coordinates of k are in the reciprocal axes of the conventional cell."], "values": {"band_gap_eV": 2.92, "gap_type": "direct", "valence_top_at": "zone-boundary point k = (0, 1, 0)", "conduction_bottom_at": "zone-boundary point k = (0, 1, 0)", "least_direct_gap_eV": 2.92, "band_gap_with_spin_orbit_eV": 2.85}, "structure": {"cell": {"a": 4.307, "b": 10.518, "c": 9.992}, "sites": [["Rb", "4d", 0, 0.2399, 0], ["Pd", "2b", 0.5, 0, 0.252], ["Br", "2b", 0.5, 0, 0.4965], ["Cl", "2b", 0.5, 0, 0.0181], ["Cl", "4e", 0.5, 0.2204, 0.2514]], "relaxed_in": "r²SCAN+rVV10", "starting_structure": "a calculated one from the Open Quantum Materials Database"}, "ground_state": {"method": "r²SCAN+rVV10", "program": "dft", "energy_above_hull_meV_per_atom": 1, "band_gap_eV": 1.67, "magnetic_order": "none"}, "notes_on_the_results": {"notes": ["The gap with spin–orbit coupling is HSE06's, less the 0.07 eV that the coupling takes from the gap in r²SCAN on this structure."]}, "run_times": {"this_property": ["HSE06 single point with band energies (7 atoms, 54 k-points, bands at 6 k-points): 18 s on 16 vCPUs (Intel Xeon).", "r²SCAN single point, 2 runs (7 atoms): 5 s (48 k-points) and 21 s (168 k-points) on 4 vCPUs.", "r²SCAN single point with band energies, 2 runs (7 atoms, 48 k-points): 8 s (bands at 10 k-points) and 21 s (bands at 68 k-points) on 4 vCPUs (Intel Xeon).", "r²SCAN+SOC single point with band energies (7 atoms, 48 k-points, with a search for the band edges over many further k-points): 38 s on 16 vCPUs (Intel Xeon).", "Together these used 19 vCPU-minutes.", "Of these, the runs added for a study of the band edges with spin–orbit coupling (methods run: r²SCAN, r²SCAN+SOC) used 14 vCPU-minutes.", "A calculation may also rest on runs that weren't added for it."]}}